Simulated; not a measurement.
{"formula": "KSb2", "space_group": "C2/m", "property": "Seebeck coefficient against doping and temperature", "of": {"carriers": "electrons"}, "method": {"name": "Boltzmann equation at a constant relaxation time, on HSE06's bands with spin–orbit coupling, as our own script fitted them to its levels and r²SCAN's", "program": "The DFT code and BoltzTraP2 26.3.1", "known_error": "In our tests on 16 doped crystals with gaps under 1 eV in r²SCAN, it missed 66 measured coefficients by 20 μV/K in the median, and nine in ten by under 70."}, "notes": ["BoltzTraP2 interpolated the bands from 546 k-points that symmetry leaves distinct, and misses further points near the edges by about 2 meV.", "Each mass is that of one parabolic band with as many electrons and the same conductivity or Seebeck coefficient. Those are of the electrons alone, and count the undoped crystal's own among them.", "The values without an axis are for grains of all orientations side by side. In so low a symmetry the axes are the conductivity's principal ones, which are found anew at each doping and temperature.", "While one sign of carrier conducts, the coefficient depends on how the relaxation time changes with energy, and not on its length. The second set of values has scattering in proportion to the density of states, which in doped crystals missed measurements by more, nearly always falling short, and sometimes had the wrong sign.", "Doping only moves the Fermi level in the static crystal's bands, which is crude at 10²¹ per cm³. Phonon drag and polarons are left out, and whether the crystal can be so doped or so heated isn't calculated."], "caution": "Some of these results are doubtful; see the notes after them.", "values": {"net_doping_per_cm3": [1e+18, 1e+19, 1e+20, 1e+21], "seebeck_coefficient_microvolt_per_K": {"300 K": [-335, -155, -69, -27], "600 K": [-442, -261, -135, -58], "900 K": [-269, -335, -194, -84]}, "seebeck_coefficient_with_scattering_by_density_of_states_microvolt_per_K": {"300 K": [-282, -108, 10, 25], "600 K": [-367, -178, -25, 24], "900 K": [-336, -234, -68, 19]}, "seebeck_coefficient_by_axis_microvolt_per_K": {"best conducting": {"300 K": [-337, -157, -72, -21], "600 K": [-449, -267, -141, -47], "900 K": [-323, -344, -196, -71]}, "second": {"300 K": [-327, -145, -53, -75], "600 K": [-415, -236, -101, -116], "900 K": [-150, -295, -166, -139]}, "third": {"300 K": [-338, -156, -71, -65], "600 K": [-427, -264, -140, -106], "900 K": [-13, -324, -222, -136]}}, "conductivity_over_relaxation_time_1e18_per_ohm_m_s": {"300 K": [0.16, 1.5, 12, 72], "600 K": [0.14, 1.4, 11, 64], "900 K": [0.35, 1.2, 9.7, 56]}, "conductivity_over_relaxation_time_by_axis_1e18_per_ohm_m_s": {"best conducting": {"300 K": [0.35, 3.4, 29, 190], "600 K": [0.33, 3.2, 28, 160], "900 K": [0.78, 2.8, 24, 140]}, "second": {"300 K": [0.094, 0.88, 5.6, 18], "600 K": [0.076, 0.71, 4.8, 20], "900 K": [0.18, 0.54, 3.9, 20]}, "third": {"300 K": [0.024, 0.24, 2.0, 10], "600 K": [0.023, 0.21, 1.8, 12], "900 K": [0.081, 0.2, 1.7, 12]}}, "undoped_seebeck_coefficient_microvolt_per_K": {"600 K": -272, "900 K": -194}, "undoped_seebeck_coefficient_with_scattering_by_density_of_states_microvolt_per_K": {"600 K": -524, "900 K": -346}, "undoped_seebeck_coefficient_by_axis_microvolt_per_K": {"best conducting": {"600 K": -362, "900 K": -266}, "second": {"600 K": -135, "900 K": -50}, "third": {"600 K": 153, "900 K": 103}}, "undoped_conductivity_over_relaxation_time_1e18_per_ohm_m_s": {"600 K": 0.023, "900 K": 0.3}, "undoped_conductivity_over_relaxation_time_by_axis_1e18_per_ohm_m_s": {"best conducting": {"600 K": 0.048, "900 K": 0.66}, "second": {"600 K": 0.014, "900 K": 0.16}, "third": {"600 K": 0.0058, "900 K": 0.08}}, "undoped_carriers_of_each_sign_per_cm3": {"600 K": 1.2e+17, "900 K": 1.9e+18}, "fermi_level_above_the_conduction_band_bottom_eV": {"300 K": [-0.03, 0.04, 0.21, 0.47], "600 K": [-0.13, 0.0, 0.18, 0.44], "900 K": [-0.2, -0.08, 0.13, 0.41]}, "conductivity_mass_in_electron_masses": {"300 K": [0.18, 0.19, 0.23, 0.39], "600 K": [0.2, 0.21, 0.25, 0.44], "900 K": [0.25, 0.25, 0.29, 0.5]}, "seebeck_mass_in_electron_masses": {"300 K": [0.29, 0.3, 0.51, 0.91], "600 K": [0.36, 0.37, 0.57, 0.98], "900 K": [0.5, 0.51, 0.65, 0.98]}, "highest_power_factor_over_relaxation_time_1e10_W_per_m_K2_s": {"300 K": 9.4, "600 K": 28, "900 K": 48}, "doping_at_that_power_factor_per_cm3": {"300 K": 3e+20, "600 K": 4e+20, "900 K": 4e+20}, "seebeck_coefficient_at_that_power_factor_microvolt_per_K": {"300 K": -56, "600 K": -94, "900 K": -124}, "with_a_coefficient_of_at_least_100_microvolt_per_K": {"highest_power_factor_over_relaxation_time_1e10_W_per_m_K2_s": {"300 K": 3.7, "600 K": 28}, "doping_at_that_power_factor_per_cm3": {"300 K": 2e+19, "600 K": 3e+20}, "seebeck_coefficient_at_that_power_factor_microvolt_per_K": {"300 K": -123, "600 K": -101}}, "gap_of_these_bands_eV": 0.64}, "structure": {"cell": {"a": 14.058, "b": 4.257, "c": 7.056, "beta": 95}, "sites": [["K", "4i", 0.1325, 0, 0.1277], ["Sb", "4i", 0.1864, 0, 0.6307], ["Sb", "4i", 0.4471, 0, 0.3163]], "relaxed_in": "r²SCAN+rVV10", "starting_structure": "a calculated one from the Materials Project"}, "ground_state": {"method": "r²SCAN+rVV10", "program": "dft", "energy_above_hull_meV_per_atom": 0, "magnetic_order": "none"}, "notes_on_the_results": {"notes": ["The bands are r²SCAN's, corrected by a fit to HSE06's own levels at 46 k-points. Near the edges the fit misses a point that is left out of it by about 4 meV, on average.", "The bands have a gap of 0.64 eV, against a gap of 0.45 eV in r²SCAN with spin–orbit coupling.", "Within 0.3 eV of their bottom, the conduction bands have minima at the zone-boundary point k = (1, 0, 0) (one valley) and at a point near k = (0.19, 0, −0.22) (2 valleys, 0.21 eV higher). Here k is in the reciprocal axes of the conventional cell. Valleys with a barrier of under 15 meV between them count as one.", "The undoped crystal's own electrons and holes change the coefficient by 10 μV/K or more up to 10¹⁹ per cm³ at 900 K, and the second set's often at heavier doping and lower temperature too. Those values hang on the gap, and on giving electrons and holes the same relaxation time.", "The undoped values hang on the gap, and the coefficient above all on the assumption that electrons and holes have the same relaxation time. At 300 K the gap is too wide for the sums to give them.", "The highest power factor is sought among the dopings of 10¹⁷ to 10²¹ per cm³ that give the coefficient the carriers' own sign, and leave the Fermi level within 0.5 eV of the gap. At 300 and 600 K its coefficient is under 100 μV/K in size, so the carriers' own conduction of heat would leave a poor thermoelectric.", "The remaining notes are on the crystal's structure and ground state.", "Only estimates put some other structures of this formula higher, so one may still be lower. They rest partly on a stored DFT result in the DFT code's r²SCAN, shifted by a fit to the scale of the DFT code's r²SCAN+rVV10, and partly on a structure that a learned potential relaxed, and DFT didn't.", "In r²SCAN+rVV10, a gap as narrow as this crystal's is often half the real one, or less."]}, "run_times": {"this_property": ["r²SCAN single point, 2 runs (6 atoms): 7 s (48 k-points) and 11 s (200 k-points) on 4 vCPUs (AMD EPYC).", "r²SCAN single point with band energies (6 atoms, 120 k-points, bands at 169 k-points): 9 s on 16 vCPUs (AMD EPYC).", "r²SCAN single point with band energies (6 atoms, 120 k-points, bands at 55 k-points): 12 s on 4 vCPUs (AMD EPYC).", "r²SCAN+SOC single point with band energies, 10 runs (6 atoms, 80 k-points): from 8 s (bands at 12 k-points) to 27 s (bands at 94 k-points) on 16 vCPUs (AMD EPYC), summing to 2.6 min.", "Gaussian-process model of a hybrid's correction to the bands, 3 runs: 2 s each on 4 vCPUs (AMD EPYC), summing to 6 s.", "HSE06+SOC single point with band energies, 2 runs (6 atoms, 30 k-points, light settings): 59 s (bands at 19 k-points) and 60 s (bands at 15 k-points) on 16 vCPUs (AMD EPYC).", "BoltzTraP2, band interpolation and Boltzmann transport (6 atoms, 5 bands, 546 irreducible k-points): 32 s on 4 vCPUs (AMD EPYC).", "BoltzTraP2, band interpolation and search for valleys (6 atoms, 5 bands, 546 irreducible k-points): 27 s on 4 vCPUs (AMD EPYC).", "Together these used 82 vCPU-minutes."]}}